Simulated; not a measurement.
{"material": "amorphous Al₇₃Nb₂₇ oxide", "nominal_atomic_percent": {"Al": 26.35, "Nb": 9.75, "O": 63.9}, "how_its_cells_were_made": "The learned potential PET-MAD-S 1.6 cooled 6 melts of about 100 atoms (starting temperature 3200 to 3800 K) at 70 to 85 K/ps, with its pressure corrected to DFT's, to 45% of their starting temperature, and then to 300 K in a few ps. VASP, in r²SCAN+rVV10 without spin, then relaxed each glass's atoms and volume at 0 K. Springs kept the hot anions from pairing. So fast a quench leaves more disorder than a real glass has, and the composition may really crystallise or unmix.", "cell": "Number 1 of 6. One cell's values scatter about the glass's.", "atoms_in_the_cell": {"Al": 26, "Nb": 10, "O": 64}, "structure": {"method": "A learned potential's quench, last relaxed in r²SCAN+rVV10 by our DFT code.", "cubic_cell_side_angstrom": 10.582, "positions_angstrom": {"Al": [[2.83, 2.83, 2.36], [3.87, 7.05, 9.53], [0.53, 3.36, 9.26], [2.73, 7.47, 2.18], [6.79, 8.93, 8.8], [6.28, 1.17, 7.74], [7.81, 8.85, 1.4], [7.88, 3.21, 8.59], [9.34, 5.17, 6.21], [0.39, 3.21, 4.45], [9.58, 8.74, 9.97], [10.5, 2.2, 1.71], [10.57, 5.94, 3.29], [1.18, 6.36, 0.33], [9.73, 5.63, 9.32], [0.83, 1.12, 6.61], [1.13, 0.83, 9.71], [5.51, 9.21, 2.48], [5.55, 3.71, 3.49], [6.37, 3.91, 6.53], [7.21, 1.49, 1.97], [3.85, 6.14, 4.6], [5.8, 6.47, 2.76], [3.89, 0.76, 0.28], [9.37, 0.36, 8.29], [2.83, 10.47, 2.54]], "Nb": [[1.83, 5.39, 7.2], [3.69, 10.02, 7.85], [10.45, 9.4, 3.0], [6.69, 7.01, 6.03], [7.95, 4.45, 1.64], [8.43, 0.9, 4.93], [5.08, 3.8, 0.16], [2.13, 8.73, 5.51], [4.99, 1.02, 4.75], [6.81, 6.18, 9.88]], "O": [[5.45, 7.01, 4.6], [9.69, 0.49, 6.47], [6.15, 5.61, 1.15], [5.89, 5.57, 6.86], [4.22, 2.4, 3.39], [8.68, 2.46, 1.53], [2.82, 6.35, 8.33], [6.92, 1.54, 3.7], [0.68, 4.91, 10.16], [1.3, 7.46, 6.39], [5.64, 10.34, 8.67], [4.48, 5.15, 3.29], [6.13, 2.94, 7.95], [10.44, 5.58, 7.52], [0.12, 0.59, 2.32], [0.78, 9.78, 4.66], [2.96, 5.19, 5.72], [3.43, 8.75, 9.08], [6.21, 3.06, 1.79], [9.42, 3.81, 9.11], [8.51, 9.41, 8.63], [6.95, 0.82, 6.11], [0.64, 2.23, 0.1], [4.97, 2.0, 10.29], [7.07, 4.01, 10.11], [10.49, 7.24, 9.92], [7.98, 1.43, 8.58], [2.74, 7.44, 4.11], [3.85, 8.77, 6.44], [1.31, 2.4, 5.61], [5.66, 3.17, 5.17], [4.87, 5.32, 9.6], [8.16, 3.92, 6.74], [4.31, 10.15, 1.51], [2.65, 1.31, 1.49], [9.44, 2.34, 4.35], [0.37, 1.65, 8.28], [1.81, 9.06, 2.23], [4.57, 0.95, 6.65], [1.12, 3.11, 2.82], [8.39, 6.5, 5.57], [3.53, 3.89, 1.13], [10.57, 10.16, 9.56], [7.57, 8.12, 10.38], [1.84, 3.78, 8.1], [2.84, 0.61, 9.45], [3.25, 0.18, 4.22], [6.88, 7.95, 2.53], [10.11, 7.6, 3.46], [1.94, 10.35, 6.95], [8.55, 5.8, 0.4], [5.59, 7.58, 9.27], [7.02, 4.95, 3.3], [8.75, 10.01, 3.86], [6.67, 8.49, 7.06], [9.58, 4.74, 2.45], [1.31, 6.25, 2.13], [6.93, 10.39, 1.52], [9.51, 9.03, 1.21], [8.07, 6.14, 8.55], [5.61, 9.99, 4.08], [0.01, 4.93, 4.86], [4.5, 7.7, 2.28], [2.81, 7.01, 0.38]]}}, "density": {"method": "The volume that VASP's r²SCAN+rVV10 gave after the learned potential's quench.", "known_error": "It was 4% from the measured density (root mean square) in 45 oxide glasses and dense films.", "g_per_cm3": 3.72}, "thermal_conductivity": {"method": "Calculated by the harmonic theory of Allen and Feldman, in r²SCAN+rVV10 without spin, by our plane-wave PAW DFT code. That relaxed the cell's atoms again at its volume, to 0.003 eV/Å, and found its force constants by perturbation theory, at 500 eV and Γ. They were interpolated to 4×4×4 wavevectors, with the long-ranged forces of the Born charges. A mode's diffusivity sums its couplings to the others by the heat flux, and we gave that sum's delta function a Gaussian's standard deviation of 1.4 meV, which is four spacings of the lower half of the modes. The modes have Bose–Einstein statistics, and the structure is frozen at every temperature. Anharmonicity, the long free paths of sound waves, any electrons' heat and a film's interfaces are left out.", "known_error": "It usually reads low, and it failed its check on films. For about 55 bulk oxide glasses at room temperature, it gave a median 0.8 of the measured value, and 0.65 to 1.1 for eight in ten. About a quarter of those were measured as diffusivities, which we multiplied by our own heat capacities. For 19 oxide and nitride films the median was 0.8 too, but that range was 0.5 to 1.6, and it predicted the changes between one laboratory's films no better than assuming none. In–Zn and In–Ga–Zn oxides read 0.45 to 0.75, and no oxide of Hf or Zr could be checked. Other temperatures are nearly unchecked, and the cold values can be much lower still, as Si₃N₄'s was at 100 K.", "at_300_k_w_per_m_k": 1.06, "along_x_y_and_z_at_300_k_w_per_m_k": [1.06, 1.15, 0.954], "by_temperature_w_per_m_k": {"100 K": 0.451, "150 K": 0.673, "200 K": 0.84, "250 K": 0.965, "300 K": 1.06, "400 K": 1.18, "500 K": 1.25, "600 K": 1.29}}, "dielectric_response": {"method": "Perturbation theory in r²SCAN+rVV10 by our DFT code, on a shifted 2×2×2 mesh, with the ions' part from the harmonic modes at Γ. One soft mode can dominate that part in a cell.", "known_error": "These weren't themselves checked against measurements. In 356 oxide cells both constants were a median 2% above those of a method in VASP, whose static constant erred by about 25% against measured oxides. That one was 1.6 to 1.8 times too high for five of nine films with much La or Zr, and only 0.4 to 0.6 of the four highest measured constants, those of Nb₂O₅, SrTa₂O₆, LaLuO₃ and a bismuth borate.", "electronic_dielectric_constant": 3.38, "static_dielectric_constant": 10.6, "mean_born_charges_e": {"Al": 2.96, "Nb": 5.01, "O": -1.99}}, "run_times": ["r²SCAN+rVV10 relaxation, perturbation theory with a field and Allen–Feldman sums in our DFT code (100 atoms): 325 s on 16 vCPUs (AMD EPYC)."]}